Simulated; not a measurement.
{"formula": "Pt2TeS6", "space_group": "P-31m", "property": "electric field gradients and quadrupole couplings", "method": {"name": "r²SCAN+rVV10", "program": "dft", "known_error": "In our tests on 74 crystals, 83 quadrupole couplings of various elements lay typically 10% from the measured ones, and within 25% four times in five, though small ones can be far off."}, "notes": ["The gradients are for atoms at rest. Vzz is the tensor's principal value of largest size. A coupling is the size of eQVzz/h, for the isotope's tabulated quadrupole moment Q (Stone, IAEA, INDC(NDS)-0833, 2021).", "Spin–orbit coupling is left out, which can move the gradients at and beside Pt and Te. In our tests it moved some heavy elements' by next to nothing, and Bi's in Bi₂Se₃ by over half."], "caution": "Some of these results are doubtful; see the notes after them.", "structure": {"cell": {"a": 6.214, "c": 5.688}, "sites": [["Pt", "2c", "1/3", "2/3", 0], ["Te", "1a", 0, 0, 0], ["S", "6k", 0.362, 0, 0.2398]], "relaxed_in": "r²SCAN+rVV10", "starting_structure": "a calculated one from the Alexandria database"}, "values": {"sites": {"Pt": {"Vzz_1e21_V_per_m2": null}, "Te": {"Vzz_1e21_V_per_m2": 11.9, "asymmetry": 0.0}, "S": {"Vzz_1e21_V_per_m2": 5.29, "asymmetry": 0.69, "Vzz_axis": "at right angles to c", "isotope": "33S", "quadrupole_coupling_size_MHz": 8.88, "highest_NQR_line_MHz": 4.78}}}, "ground_state": {"method": "r²SCAN+rVV10", "program": "dft", "energy_above_hull_meV_per_atom": 97, "magnetic_order": "none"}, "notes_on_the_results": {"notes": ["In 10²¹ V/m², Vzz comes out as +1.63 (asymmetry 0.00) at Pt. That isn't given as a value, since it's what is left of large parts that cancel, on which our codes have disagreed.", "By Löwdin's projections, S's p orbital along the axis of Vzz holds 1.41 electrons, and the two across it 1.51 each on average. These counts move charge from anions to cations, so they compare only between sites with like neighbours, and to about 0.03 electron. In our tests an imbalance of under 0.2 electron followed the gradient poorly.", "At Te, a coarser mesh of k-points may change the gradient by up to a quarter, or by 0.04 × 10²¹ V/m² where it is small.", "The remaining notes are on the crystal's structure and ground state.", "The ground state's bands, in r²SCAN+rVV10, touch or overlap only slightly, and that functional can close a real gap."]}, "run_times": {"this_property": ["r²SCAN+rVV10 single point with electric field gradients, 2 runs (9 atoms): 9 s (1,100 k-points) and 14 s (2,535 k-points) on 16 vCPUs (AMD EPYC).", "r²SCAN+rVV10 single point (9 atoms, 576 k-points): 8 s on 16 vCPUs (AMD EPYC).", "Together these used 8.3 vCPU-minutes."]}}